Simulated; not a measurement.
{"series": "CHCHCCHCHC* → CHCCHCHC* + CH*, on the clean faces of conductors", "what_changes": "the face", "about": "These values are gathered from the members' own records, and the series may have further members that aren't given here. A pair of members is compared in the methods that have both. The methods disagree on it if two put it in opposite orders, each by more than any stated margin, and it's otherwise too close to tell if one is within that margin. Signs are counted likewise. A percentage is null where the mean size is within the margin. Agreement between methods doesn't show that they're right.", "quantities": [{"quantity": "the reaction's energy, in eV", "methods_and_checks": ["Plane-wave PAW DFT. rev-vdW-DF2 made the structures and vibrations, from starts that learned potentials proposed, and r²SCAN+rVV10, optB88-vdW and RPBE are single points on those structures. optB88-vdW is close kin to rev-vdW-DF2, so their agreement shows little, and RPBE has no dispersion, so it binds large fragments too weakly. A star marks what is adsorbed. Each fragment is alone in its cell on a clean face, where a film that grows is crowded and rough. Energies are electronic, with no zero-point energy unless they say so. Against 9 binding energies of H, O and small molecules on Ru, Rh and Ir, derived from measurements, the mean absolute error was 0.33 eV (29% of the mean size) in rev-vdW-DF2, 0.49 (43%) in r²SCAN+rVV10, 0.33 (29%) in optB88-vdW and 0.29 (25%) in RPBE. In rev-vdW-DF2, all of them were too strong. RPBE's error is mostly that of NH₃ and two alkanes, which it binds too weakly or not at all. In rev-vdW-DF2, 7 differences between them of over 0.2 eV (0.61 on average) were 25% off, and 100% had the right sign. So rev-vdW-DF2 missed our pass mark (0.2 eV and 25%, with differences under 50% off and 85% right in sign). Trends between faces are barely tested. No measured case had a halogen, a precursor or a large ligand, or was on Mo or a compound."], "members": [{"member": "Co(0001)", "note": "CHCHCCHCHC* changes the cell's moment by -4.6 μB in rev-vdW-DF2, but by -1.8 in r²SCAN+rVV10, so their magnetic states may differ.", "rev-vdW-DF2": -0.14, "r²SCAN+rVV10": 0.06, "optB88-vdW": -0.21, "RPBE": -0.31}, {"member": "Ni(111)", "rev-vdW-DF2": -0.2, "r²SCAN+rVV10": 0.0, "optB88-vdW": -0.19, "RPBE": -0.33}, {"member": "Pt(111)", "rev-vdW-DF2": -0.25, "r²SCAN+rVV10": -0.39, "optB88-vdW": -0.11, "RPBE": -0.15}], "agreement": {"margin": 0.05, "all methods but RPBE": {"on_each_member's_sign": {"agree": 1, "disagree": 1, "too_close_to_tell": 1}, "on_each_pair's_order": {"agree": 0, "disagree": 2, "too_close_to_tell": 1}}, "all methods": {"on_each_member's_sign": {"agree": 1, "disagree": 1, "too_close_to_tell": 1}, "on_each_pair's_order": {"agree": 0, "disagree": 2, "too_close_to_tell": 1}}, "r²SCAN+rVV10 against rev-vdW-DF2": {"on_each_member's_sign": {"agree": 1, "disagree": 1, "too_close_to_tell": 1}, "on_each_pair's_order": {"agree": 2, "disagree": 0, "too_close_to_tell": 1}, "mean_difference": 0.0867, "mean_absolute_difference_as_percent_of_the_mean_size": 91.5, "mean_absolute_difference_in_changes_between_members_as_percent_of_their_mean_size": 309.1}, "optB88-vdW against rev-vdW-DF2": {"on_each_member's_sign": {"agree": 3, "disagree": 0}, "on_each_pair's_order": {"agree": 0, "disagree": 1, "too_close_to_tell": 2}, "mean_difference": 0.0267, "mean_absolute_difference_as_percent_of_the_mean_size": 37.3, "mean_absolute_difference_in_changes_between_members_as_percent_of_their_mean_size": 190.9}, "RPBE against rev-vdW-DF2": {"on_each_member's_sign": {"agree": 3, "disagree": 0}, "on_each_pair's_order": {"agree": 0, "disagree": 1, "too_close_to_tell": 2}, "mean_difference": -0.0667, "mean_absolute_difference_as_percent_of_the_mean_size": 67.8, "mean_absolute_difference_in_changes_between_members_as_percent_of_their_mean_size": 245.5}}}, {"quantity": "the barrier, as the rise from the reactants to the highest of them, the top and the products, in eV", "methods_and_checks": ["Plane-wave PAW DFT. rev-vdW-DF2 made the structures and vibrations, from starts that learned potentials proposed, and r²SCAN+rVV10, optB88-vdW and RPBE are single points on those structures. optB88-vdW is close kin to rev-vdW-DF2, so their agreement shows little, and RPBE has no dispersion, so it binds large fragments too weakly. A star marks what is adsorbed. Each fragment is alone in its cell on a clean face, where a film that grows is crowded and rough. Energies are electronic, with no zero-point energy unless they say so. Against 15 barriers of small molecules on Ru, Rh, Ir and NiAl, derived from measurements (three are those of functionals that match molecular beams, one of them RPBE), the mean absolute error was 0.41 eV (46% of the mean size) in rev-vdW-DF2, 0.50 (55%) in r²SCAN+rVV10, 0.35 (39%) in optB88-vdW and 0.16 (18%) in RPBE. On average rev-vdW-DF2 put the 7 from the gas 0.56 eV (77%) too low, the 5 splittings on the surface 0.29 eV (31%) too low and the 3 recombinations 0.28 eV (22%) too high. In rev-vdW-DF2, 29 differences between them of over 0.2 eV (0.87 on average) were 58% off, and 86% had the right sign. So rev-vdW-DF2 missed our pass mark (0.2 eV and 25%, with differences under 50% off and 85% right in sign). RPBE met it. Trends between faces are barely tested. No measured case had a halogen, a precursor or a large ligand, or was on Mo or a silicide."], "members": [{"member": "Co(0001)", "note": "CHCHCCHCHC* changes the cell's moment by -4.6 μB in rev-vdW-DF2, but by -1.8 in r²SCAN+rVV10, so their magnetic states may differ. The top changes the cell's moment by -5.1 μB in rev-vdW-DF2, but by -2.3 in r²SCAN+rVV10, so their magnetic states may differ.", "rev-vdW-DF2": 0.91, "r²SCAN+rVV10": 1.07, "optB88-vdW": 0.92, "RPBE": 0.92}, {"member": "Ni(111)", "rev-vdW-DF2": 0.81, "r²SCAN+rVV10": 0.95, "optB88-vdW": 0.84, "RPBE": 0.72}, {"member": "Pt(111)", "rev-vdW-DF2": 1.01, "r²SCAN+rVV10": 0.95, "optB88-vdW": 1.14, "RPBE": 1.12}], "agreement": {"margin": 0.05, "all methods but RPBE": {"on_each_member's_sign": {"agree": 3, "disagree": 0}, "on_each_pair's_order": {"agree": 1, "disagree": 1, "too_close_to_tell": 1}}, "all methods": {"on_each_member's_sign": {"agree": 3, "disagree": 0}, "on_each_pair's_order": {"agree": 1, "disagree": 1, "too_close_to_tell": 1}}, "r²SCAN+rVV10 against rev-vdW-DF2": {"on_each_member's_sign": {"agree": 3, "disagree": 0}, "on_each_pair's_order": {"agree": 1, "disagree": 1, "too_close_to_tell": 1}, "mean_difference": 0.08, "mean_absolute_difference_as_percent_of_the_mean_size": 13.2, "mean_absolute_difference_in_changes_between_members_as_percent_of_their_mean_size": 110.0}, "optB88-vdW against rev-vdW-DF2": {"on_each_member's_sign": {"agree": 3, "disagree": 0}, "on_each_pair's_order": {"agree": 3, "disagree": 0}, "mean_difference": 0.0567, "mean_absolute_difference_as_percent_of_the_mean_size": 6.2, "mean_absolute_difference_in_changes_between_members_as_percent_of_their_mean_size": 60.0}, "RPBE against rev-vdW-DF2": {"on_each_member's_sign": {"agree": 3, "disagree": 0}, "on_each_pair's_order": {"agree": 3, "disagree": 0}, "mean_difference": 0.01, "mean_absolute_difference_as_percent_of_the_mean_size": 7.7, "mean_absolute_difference_in_changes_between_members_as_percent_of_their_mean_size": 100.0}}}]}